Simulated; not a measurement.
{"formula": "NbMoS4", "space_group": "Cmm2", "property": "relaxed structure and formation energy", "method": {"name": "r²SCAN+rVV10", "program": "dft", "known_error": "On layered crystals in our tests, it missed measured formation enthalpies by 0.08 eV per atom and volumes by 1.9% on average. Its competing phases and elements may have used any of our builds. Put on one zero, their energies agreed within 0.13 meV per atom in nine of ten, but about one magnetic run in fifty ended in another state."}, "notes": ["A learned potential took the relaxation's first steps, and DFT finished it. No distortion of lower symmetry was looked for, except any that an order of spins or orbitals brings, so the crystal may be unstable against one.", "The hull is built from a list of measured and predicted phases of these elements, in the same method. Most of those were relaxed by a learned potential and then loosely by DFT, which in a few left the potential's cell as it was.", "In our tests the cohesive energies of 22 transition metals missed by 0.4 eV per atom on average, and a compound carries its elements' errors in proportion.", "A label such as S1 counts that element's sites, in the structure's order.", "The formation energy is relative to bcc Nb, bcc Mo and orthorhombic S₈.", "Its gap is called direct or indirect in the zone of the magnetic cell, which is twice as large as the crystal's primitive cell and folds its bands.", "r²SCAN+rVV10 can choose the wrong magnetic order, or give one to a crystal that really has none."], "caution": "Some of these results are doubtful; see the notes after them.", "structure": {"cell": {"a": 3.273, "b": 12.301, "c": 5.656}, "sites": [["Nb", "2a", 0, 0, 0], ["Mo", "2b", 0, 0.5, 0.4896], ["S", "4e", 0, 0.1238, 0.656], ["S", "4e", 0, 0.3729, 0.1648]], "relaxed_in": "r²SCAN+rVV10", "before_relaxation": {"source": "a calculated one from the Open Quantum Materials Database", "space_group": "Cmm2", "cell": {"a": 3.281, "b": 12.959, "c": 5.674}, "sites": [["Nb", "2a", 0, 0, 0], ["Mo", "2b", 0, 0.5, 0.4932], ["S", "4e", 0, 0.1187, 0.6578], ["S", "4e", 0, 0.379, 0.1678]]}}, "values": {"formation_energy_eV_per_atom": -1.089, "energy_above_hull_meV_per_atom": 19, "cohesive_energy_eV_per_atom": 5.27, "band_gap_eV": 0.06, "gap_is_direct": false, "least_direct_gap_eV": 0.29, "density_g_per_cm3": 4.62, "volume_Å3_per_atom": 18.98, "magnetic_order": "antiferromagnetic", "kind_of_order_is_decided_in_this_method": true, "net_moment_μB_per_formula_unit": 0.0, "dimensions_of_bonding": 2, "is_polar": true, "nearest_neighbours_Å": {"Mo–S": 2.41, "Nb–S": 2.45}, "neighbours": {"Nb": "6 S (4 at 2.45 and 2 at 2.47 Å), 4 Mo (2 at 3.22 and 2 at 3.32 Å) and 2 Nb at 3.27 Å [NbS₆ trigonal prism]", "Mo": "6 S (2 at 2.41 and 4 at 2.43 Å), 4 Nb (2 at 3.22 and 2 at 3.32 Å) and 2 Mo at 3.27 Å [MoS₆ trigonal prism]", "S1": "2 Mo at 2.43 Å and 1 Nb at 2.47 Å", "S2": "1 Mo at 2.41 Å and 2 Nb at 2.45 Å"}, "lowest_mixture_of_other_formulas": [{"formula": "MoS2", "space_group": "P6_3/mmc", "share_of_atoms": 0.5, "formation_energy_eV_per_atom": -0.991, "structure_is_from": "the Materials Project"}, {"formula": "NbS2", "space_group": "P6_3/mmc", "share_of_atoms": 0.5, "formation_energy_eV_per_atom": -1.225, "structure_is_from": "the Materials Project"}], "energy_above_that_mixture_meV_per_atom": 19}, "notes_on_the_results": {"notes": ["Through its 6 S, Nb shares edges with 2 Nb and 4 Mo. Through its 6 S, Mo shares edges with 4 Nb and 2 Mo.", "The strongest bonds, judged by their lengths, form layers, and the shortest contact between those is S–S at 3.44 Å.", "Another structure of this formula, one from the Materials Project in space group Pm, lies 6 meV per atom below the crystal. That structure has a formation energy of −1.095 eV per atom and 18.7 Å³ per atom, and is listed with 6 atoms in its primitive cell. On its own mesh of k-points, that structure's gap is 0.1 eV in r²SCAN+rVV10 (a full calculation may find another magnetic order, and a gap that differs by about 1 eV).", "Only some starts reach its moments, and DFT often gives such a metal moments that the real one lacks, so this one's may not be real.", "In r²SCAN+rVV10, a gap as narrow as this crystal's is often half the real one, or less."]}, "run_times": {"relaxation_and_ground_state": ["The learned potential PET-MAD, first guess at the structure, which DFT may not use (6 atoms): 13 s on 4 vCPUs (AMD EPYC).", "r²SCAN+rVV10 single point, 7 runs (6 atoms): from 9 s (400 k-points, light settings) to 23 s (360 k-points, spin-polarised, light settings) on 4 vCPUs (AMD EPYC), summing to 1.7 min.", "r²SCAN+rVV10 single point, 5 runs (12 atoms, spin-polarised, light settings): from 12 s to 18 s (both of those: 200 k-points) on 16 vCPUs (AMD EPYC), summing to 73 s.", "r²SCAN+rVV10 relaxation, 5 runs: from 15 s (6 atoms, 360 k-points, 8 steps) to 49 s (12 atoms, 192 k-points, spin-polarised, 7 steps) on 16 vCPUs (AMD EPYC), summing to 2.4 min.", "r²SCAN+rVV10 single point with band energies, 3 runs (12 atoms, 480 k-points, spin-polarised): from 38 s (bands at 45 k-points) to 85 s (bands at 307 k-points) on 16 vCPUs (AMD EPYC), summing to 2.7 min.", "Together these used 1.8 vCPU-hours."]}}